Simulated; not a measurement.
{"formula": "MgZn5Ga6", "space_group": "P2/m", "property": "orbital make-up of the electronic states", "method": {"name": "r²SCAN, with Löwdin's projections of the states", "program": "our DFT code", "known_error": "In our tests on 61 crystals, our DFT code and VASP agreed within 0.05 eV on a centre and 1 point on a share nine times in ten, but another choice of orbitals often changes a share by 10 to 60% of itself, and typically moves a centre by 0.1 eV, or by 0.3 for an early metal's d and 0.7 for a metal's p."}, "notes": ["Our DFT code projects the states on free atoms' orbitals, made orthogonal by Löwdin's method, and our own script averages over energy, so counts and shares are approximate.", "A shell's centre is the mean energy of the middle 80% of its filled states, over all its element's atoms, and its marks are the means around their 10% and 90% points. Its count includes its share of the bonds, so a formally empty shell has one too.", "In our tests against measurement (in arXiv:1505.05245 and arXiv:2007.11150), r²SCAN put the d states of Zn and Cd 1.6 to 3.2 eV too high.", "Energies are from the Fermi level, and states are counted down to −17 eV. A shell may have gaps between its marks, so its centre is a mean and needn't be a level. Weight in a distant band can pull a mark far out, and the centre too.", "Densities of states are of both spins, and are converged to about 5%, except beside narrow peaks and in dips. Those at the Fermi level are averaged over about 0.1 eV, so beside a steep edge they take in its tail.", "The rest of the states lies in shells that aren't named, such as most elements' outer s, or in no orbital, as between the atoms. Most metals' empty p shells aren't projected on, so their neighbours' counts and shares take in part of that weight."], "structure": {"cell": {"a": 4.842, "b": 5.751, "c": 7.001, "beta": 89.67}, "sites": [["Mg", "1a", 0, 0, 0], ["Zn", "1b", 0, 0.5, 0], ["Zn", "2m", 0.3407, 0, 0.6615], ["Zn", "2n", 0.3327, 0.5, 0.6659], ["Ga", "2j", 0.5, 0.2563, 0], ["Ga", "4o", 0.1658, 0.2534, 0.3365]], "relaxed_in": "r²SCAN", "starting_structure": "a calculated one from the Alexandria database"}, "values": {"filled_shells": {"Zn 3d": {"electrons_per_atom": 10.0, "centre_eV": -7.84, "lower_mark_eV": -8.2, "upper_mark_eV": -7.5}, "Ga 4s": {"electrons_per_atom": 1.4, "centre_eV": -6.13, "lower_mark_eV": -10.2, "upper_mark_eV": -1.4}, "Ga 4p": {"electrons_per_atom": 2.6, "centre_eV": -4.14, "lower_mark_eV": -8.8, "upper_mark_eV": -0.8}}, "states_at_the_fermi_level_per_eV_per_atom": 0.32, "mean_states_per_eV_per_atom_in_ranges_from_the_fermi_level": {"−1.5 to 0 eV": 0.31, "−0.3 to 0 eV": 0.32, "0 to 0.3 eV": 0.31, "0 to 1.5 eV": 0.32}, "shares_at_the_fermi_level_percent": {"Ga 4p": 51, "Ga 4s": 18, "Zn 3d": 2, "the rest": 30}, "states_at_the_fermi_level_per_eV_per_atom_of_its_element": {"Zn 3d": 0.012, "Ga 4s": 0.11, "Ga 4p": 0.33}}, "ground_state": {"method": "r²SCAN", "program": "our DFT code", "energy_above_hull_meV_per_atom": 109, "magnetic_order": "none"}, "notes_on_the_results": {"notes": ["Within 1.5 eV of the Fermi level the density of states, per eV and atom and averaged over about 0.1 eV, is highest (0.37) at the upper end of that range. Within 1.5 eV of the Fermi level it is lowest (0.28) at −0.85 eV."]}, "run_times": {"this_property": ["Our DFT code, r²SCAN single point with density of states (12 atoms, 240 k-points, 1,680-point k-mesh for the density of states): 39 s on 16 vCPUs (AMD EPYC)."]}}